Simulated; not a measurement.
{"formula": "Ca2AgZn2P3", "space_group": "P6_3/mmc", "property": "relaxed structure and formation energy", "method": {"name": "r²SCAN", "program": "dft", "known_error": "On compounds other than oxides and halides in our tests, it missed measured formation enthalpies by 0.06 eV per atom and volumes by 1.6% on average. Its competing phases and elements may have used any of our builds. Put on one zero, their energies agreed within 0.13 meV per atom in nine of ten, but about one magnetic run in fifty ended in another state."}, "notes": ["A learned potential took the relaxation's first steps, and DFT finished it. No distortion of lower symmetry was looked for, except any that an order of spins or orbitals brings, so the crystal may be unstable against one.", "The hull is built from a list of measured and predicted phases of these elements, in the same method. Most of those were relaxed by a learned potential and then loosely by DFT, which in a few left the potential's cell as it was.", "In our tests the cohesive energies of 22 transition metals missed by 0.4 eV per atom on average, and a compound carries its elements' errors in proportion.", "A label such as P1 counts that element's sites, in the structure's order.", "Our list of phases has no other structure of this formula, so none was compared."], "caution": "Some of these results are doubtful; see the notes after them.", "values": {"formation_energy_eV_per_atom": -0.819, "energy_above_hull_meV_per_atom": 39, "cohesive_energy_eV_per_atom": 3.34, "band_gap_eV": 0.0, "states_at_fermi_level_per_eV_per_atom": 0.03, "unenhanced_sommerfeld_coefficient_mJ_per_K2_per_mol_of_atoms": 0.06, "density_g_per_cm3": 4.29, "volume_Å3_per_atom": 19.94, "magnetic_order": "none", "dimensions_of_bonding": 3, "is_polar": false, "nearest_neighbours_Å": {"Ag–P": 2.4, "Zn–P": 2.48, "Ca–P": 2.97}, "neighbours": {"Ca": "6 P (3 at 2.97 and 3 at 3.12 Å) and 3 Ag at 3.12 Å [CaP₆ octahedron, angles 84 to 94°]", "Ag": "3 P at 2.40 Å and 6 Ca at 3.12 Å [AgP₃ trigonal plane]", "Zn": "4 P (1 at 2.48 and 3 at 2.50 Å) and 3 Zn at 3.01 Å [ZnP₄ tetrahedron, angles 106 to 113°]", "P1": "3 Ag at 2.40 Å and 6 Ca at 3.12 Å", "P2": "4 Zn (1 at 2.48 and 3 at 2.50 Å) and 3 Ca at 2.97 Å"}, "shortest_distances_of_other_pairs_Å": {"Ca–Zn": 3.41, "Ca–Ca": 3.98}, "lowest_mixture_of_other_formulas": [{"formula": "CaZn2P2", "space_group": "P-3m1", "share_of_atoms": 0.625, "formation_energy_eV_per_atom": -0.847, "structure_is_from": "the Materials Project"}, {"formula": "CaAgP", "space_group": "P-62m", "share_of_atoms": 0.375, "formation_energy_eV_per_atom": -0.876, "structure_is_from": "the Materials Project"}], "energy_above_that_mixture_meV_per_atom": 39}, "structure": {"cell": {"a": 4.161, "c": 21.27}, "sites": [["Ca", "4e", 0, 0, 0.1566], ["Ag", "2c", "1/3", "2/3", 0.25], ["Zn", "4f", "1/3", "2/3", 0.5426], ["P", "2d", "1/3", "2/3", 0.75], ["P", "4f", "1/3", "2/3", 0.0742]], "relaxed_in": "r²SCAN", "before_relaxation": {"source": "a calculated one, made by putting other elements into a structure from the Materials Project or the Crystallography Open Database and relaxing it with the learned potential PET-OMat", "space_group": "P6_3/mmc", "cell": {"a": 4.197, "c": 21.33}, "sites": [["Ca", "4e", 0, 0, 0.1559], ["Ag", "2c", "1/3", "2/3", 0.25], ["Zn", "4f", "1/3", "2/3", 0.543], ["P", "2d", "1/3", "2/3", 0.75], ["P", "4f", "1/3", "2/3", 0.0744]]}}, "notes_on_the_results": {"notes": ["The states at the Fermi level are averaged over about 0.1 eV. Its bands overlap so little that this average may be what gives it most of them, so they and the Sommerfeld coefficient are only rough.", "Through its 6 P, Ca shares a face with 1 Ca, edges with 6 Ca, 3 Ag and 3 Zn, and corners with 6 Ca (Ca–P–Ca 135°), 3 Ag and 6 Zn. Through its 3 P, Ag shares edges with 6 Ca, and corners with 6 Ca and 6 Ag (Ag–P–Ag 120°). Through its 4 P, Zn shares edges with 3 Ca and 3 Zn, and corners with 6 Ca and 6 Zn (Zn–P–Zn 113°).", "The formation energy is relative to fcc Ca, fcc Ag, hcp Zn and black P (measured enthalpies usually start from red P or else from white P, which lies higher).", "No lower state came from starting with parallel spins.", "Any gap is under 0.05 eV, as the valence and conduction bands touch or nearly do.", "Its bands, in r²SCAN, touch or overlap only slightly, and that functional can close a real gap."]}, "run_times": {"relaxation_and_ground_state": ["The learned potential PET-MAD, first guess at the structure, which DFT may not use (16 atoms): 15 s on 4 vCPUs (AMD EPYC).", "r²SCAN single point, 4 runs (16 atoms): from 14 s (162 k-points, light settings) to 25 s (162 k-points, spin-polarised, light settings) on 4 vCPUs (AMD EPYC), summing to 82 s.", "r²SCAN single point (16 atoms, 432 k-points): 7 s on 16 vCPUs (AMD EPYC).", "r²SCAN relaxation (16 atoms, 162 k-points, 5 steps): 13 s on 16 vCPUs (AMD EPYC).", "r²SCAN single point with band energies, 3 runs (16 atoms, 200 k-points): from 10 s (bands at 41 k-points) to 20 s (bands at 220 k-points) on 16 vCPUs (AMD EPYC), summing to 47 s.", "r²SCAN single point with band energies (16 atoms, 200 k-points, bands at 21 k-points): 25 s on 4 vCPUs (AMD EPYC).", "Together these used 26 vCPU-minutes."]}}